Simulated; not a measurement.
{"formula": "InNbO4", "space_group": "P2/c", "property": "Seebeck coefficient against doping and temperature", "of": {"carriers": "electrons"}, "method": {"name": "Boltzmann equation at a constant relaxation time, on HSE06's bands with spin–orbit coupling, as our own script fitted them to its levels and r²SCAN's", "program": "The DFT code and BoltzTraP2 26.3.1", "known_error": "In our only tests with gaps over 1 eV in r²SCAN, on three oxides and TiCoSb, whose gaps reach 2.2 eV, it fell short of all 14 measured coefficients, typically by a third."}, "notes": ["BoltzTraP2 interpolated the bands from 415 k-points that symmetry leaves distinct, and misses further points near the edges by about 2 meV.", "Each mass is that of one parabolic band with as many electrons and the same conductivity or Seebeck coefficient.", "The values without an axis are for grains of all orientations side by side. In so low a symmetry the axes are the conductivity's principal ones, which are found anew at each doping and temperature.", "While one sign of carrier conducts, the coefficient depends on how the relaxation time changes with energy, and not on its length. The second set of values has scattering in proportion to the density of states, which in doped crystals missed measurements by more, nearly always falling short, and sometimes had the wrong sign.", "Doping only moves the Fermi level in the static crystal's bands, which is crude at 10²¹ per cm³. Phonon drag and polarons are left out, and whether the crystal can be so doped or so heated isn't calculated.", "The remaining notes are on the crystal's structure and ground state.", "In a wide-gap oxide of Ti, V, Nb, Ta, Mo or W, the gap in r²SCAN is typically 0 to 15% below the measured edge of absorption, by our tests."], "caution": "Some of these results are doubtful; see the notes after them.", "values": {"net_doping_per_cm3": [1e+18, 1e+19, 1e+20, 1e+21], "seebeck_coefficient_microvolt_per_K": {"300 K": [-620, -424, -240, -103], "600 K": [-739, -541, -346, -166], "900 K": [-792, -594, -397, -206]}, "seebeck_coefficient_with_scattering_by_density_of_states_microvolt_per_K": {"300 K": [-520, -324, -139, -43], "600 K": [-645, -447, -254, -101], "900 K": [-718, -520, -324, -148]}, "seebeck_coefficient_by_axis_microvolt_per_K": {"best conducting": {"300 K": [-607, -411, -228, -112], "600 K": [-746, -548, -354, -179], "900 K": [-805, -607, -410, -218]}, "second": {"300 K": [-607, -411, -276, -104], "600 K": [-749, -550, -353, -166], "900 K": [-794, -596, -398, -207]}, "third": {"300 K": [-658, -461, -226, -86], "600 K": [-712, -514, -318, -135], "900 K": [-760, -562, -364, -173]}}, "conductivity_over_relaxation_time_1e18_per_ohm_m_s": {"300 K": [0.021, 0.21, 2.0, 15], "600 K": [0.015, 0.15, 1.5, 13], "900 K": [0.013, 0.13, 1.2, 11]}, "conductivity_over_relaxation_time_by_axis_1e18_per_ohm_m_s": {"best conducting": {"300 K": [0.03, 0.29, 2.7, 20], "600 K": [0.021, 0.2, 2.0, 18], "900 K": [0.018, 0.18, 1.8, 17]}, "second": {"300 K": [0.017, 0.17, 1.6, 15], "600 K": [0.015, 0.15, 1.4, 13], "900 K": [0.012, 0.12, 1.2, 11]}, "third": {"300 K": [0.016, 0.16, 1.6, 11], "600 K": [0.011, 0.11, 1.0, 8.2], "900 K": [0.0076, 0.076, 0.75, 6.4]}}, "fermi_level_above_the_conduction_band_bottom_eV": {"300 K": [-0.12, -0.06, 0.01, 0.1], "600 K": [-0.31, -0.19, -0.07, 0.07], "900 K": [-0.53, -0.35, -0.17, 0.03]}, "conductivity_mass_in_electron_masses": {"300 K": [1.3, 1.3, 1.4, 1.9], "600 K": [1.8, 1.8, 1.9, 2.2], "900 K": [2.2, 2.3, 2.3, 2.5]}, "seebeck_mass_in_electron_masses": {"300 K": [2.7, 2.7, 2.9, 3.7], "600 K": [3.4, 3.4, 3.4, 3.5], "900 K": [3.4, 3.4, 3.4, 3.4]}, "highest_power_factor_over_relaxation_time_1e10_W_per_m_K2_s": {"300 K": 17, "600 K": 36, "900 K": 48}, "doping_at_that_power_factor_per_cm3": {"300 K": 6e+20, "600 K": 1e+21, "900 K": 1e+21}, "seebeck_coefficient_at_that_power_factor_microvolt_per_K": {"300 K": -130, "600 K": -166, "900 K": -206}, "gap_of_these_bands_eV": 4.8}, "structure": {"cell": {"a": 4.859, "b": 5.797, "c": 5.153, "beta": 91.02}, "sites": [["In", "2e", 0, 0.1812, 0.25], ["Nb", "2f", 0.5, 0.6783, 0.25], ["O", "4g", 0.2404, 0.1188, 0.5985], ["O", "4g", 0.2851, 0.3974, 0.0615]], "relaxed_in": "r²SCAN", "starting_structure": "a measured one from the Crystallography Open Database"}, "ground_state": {"method": "r²SCAN", "program": "dft", "energy_above_hull_meV_per_atom": 0, "magnetic_order": "none"}, "notes_on_the_results": {"notes": ["The bands are r²SCAN's, corrected by a fit to HSE06's own levels at 44 k-points. Near the edges the fit misses a point that is left out of it by about 7 meV, on average.", "The bands have a gap of 4.80 eV, against a gap of 3.79 eV in r²SCAN with spin–orbit coupling.", "Within 0.3 eV of their bottom, the conduction bands have minima at a point near k = (0.15, 0, 0.47) (2 valleys) and at the zone-boundary point k = (0, 0.5, 0) (one valley, 0.07 eV higher). Here k is in the reciprocal axes of the conventional cell. Valleys with a barrier of under 15 meV between them count as one.", "The highest power factor is sought among the dopings of 10¹⁷ to 10²¹ per cm³ that give the coefficient the carriers' own sign, and leave the Fermi level within 0.5 eV of the gap. At 600 and 900 K it is still rising at one of those limits."]}, "run_times": {"this_property": ["r²SCAN+SOC single point with band energies, 9 runs (12 atoms, 72 k-points): from 9 s (bands at 5 k-points) to 54 s (bands at 86 k-points) on 16 vCPUs, summing to 4.3 min.", "Gaussian-process model of a hybrid's correction to the bands, 3 runs: 3 to 4 s each on 4 vCPUs (Intel Xeon), summing to 10 s.", "HSE06+SOC single point with band energies, 2 runs (12 atoms, 36 k-points, light settings): 6.2 min (bands at 12 k-points) and 6.9 min (bands at 18 k-points) on 16 vCPUs (AMD EPYC).", "BoltzTraP2, band interpolation and Boltzmann transport (12 atoms, 14 bands, 415 irreducible k-points): 9 s on 4 vCPUs (Intel Xeon).", "BoltzTraP2, band interpolation and search for valleys (12 atoms, 14 bands, 415 irreducible k-points): 4 s on 4 vCPUs (Intel Xeon).", "Together these used 4.7 vCPU-hours."]}}